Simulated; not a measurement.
{"formula": "Sn4BiSb", "space_group": "Pmmm", "property": "optical response and colour of a metal", "method": {"name": "r²SCAN+rVV10", "program": "dft", "known_error": "In our tests on 21 metals, its reflectance near 633 nm missed the measured one by 4 percentage points in the median, but by 19 to 28 in copper, TiN and AuAl₂, and in an earlier test by 38 in VN."}, "notes": ["The spectrum is that of independent particles, without local fields or spin–orbit coupling. The free electrons' damping isn't calculated, but taken as 0.1 eV. The transitions between bands are smeared by 0.1 eV, and their lifetimes, which would smooth peaks and dips, are left out.", "A reflectance is a flat surface's at normal incidence, and the colour is that of its mirror reflection in daylight. They and ε are means over polarisations. The film is free-standing and has that mean ε, and the sunlight is AM1.5G. The sphere is far smaller than the wavelength, and a value for a range is a mean over photon energy. The dip is the lowest clear local minimum from 390 to 750 nm, and its place is only rough.", "The lowest plasmon is taken as the first energy at which ε₁ rises through zero with an ε₂ under 2, or under 5 if that zero is sharp. The strongest peak of energy loss can lie far higher. Over 8 eV ε₁ often grazes zero, so the plasmon can be many eV wide, and another zero could have counted. Its energy hasn't been tested against measurement."], "structure": {"cell": {"a": 3.081, "b": 5.619, "c": 9.863}, "sites": [["Sn", "2q", 0, 0, 0.3385], ["Sn", "2r", 0, 0.5, 0.1754], ["Bi", "1a", 0, 0, 0], ["Sb", "1g", 0, 0.5, 0.5]], "relaxed_in": "r²SCAN+rVV10", "starting_structure": "a calculated one from the Alexandria database"}, "values": {"unscreened_plasma_energy_of_free_electrons_eV": 9.27, "least_unscreened_plasma_energy_over_polarisations_eV": 8.93, "polarisation_of_plasmon_and_onset": "none, as they are those of the mean ε", "lowest_plasmon_eV": 14.04, "interband_onset_eV": null, "reflectance_percent": {"450 nm": 86, "550 nm": 83, "633 nm": 79, "650 nm": 80}, "permittivity_at_633_nm": {"ε1": -27, "ε2": 21}, "dip_in_reflectance": {"wavelength_nm": 620, "reflectance_percent": 79}, "interband_ε2": {"0.5 eV": 129, "0.75 eV": 63, "1 eV": 40, "1.25 eV": 24, "1.5 eV": 21, "2 eV": 21, "3 eV": 6.6, "5 eV": 3.8}, "plasmonic_quality_−ε1/ε2_at_633_nm": 1.2, "colour_CIELAB": {"L*": 93, "a*": -1, "b*": -3, "C*": 3}, "sunlight_absorbed_by_an_opaque_piece_percent": 13, "daylight_through_a_10_nm_film_percent": 13, "width_of_hyperbolic_range_eV": 0.0, "absorption_of_a_small_sphere_in_water_um2_per_um3": {"400 to 700 nm": 5.2, "700 to 1350 nm": 1.4}, "mean_interband_ε2_from_800_to_2500_nm": 48}, "ground_state": {"method": "r²SCAN+rVV10", "program": "dft", "energy_above_hull_meV_per_atom": 115, "magnetic_order": "none"}, "notes_on_the_results": {"notes": ["The free electrons' plasma energy is 9.27 eV (9.5 along a, 9.3 along b and 8.9 along c). With the transitions between bands, the lowest plasmon lies at 14.04 eV, where the mean ε₁ rises through zero and ε₂, with the free electrons' part, is 0.25. By axis, the lowest plasmons are: 4.88 eV along a, none under 8 eV along b and none under 8 eV along c.", "Up to 8 eV, the mean ε₂ of the transitions between bands has a local peak of 5.3 at 5.3 eV. It is already over 1 at 0.3 eV, the lowest energy that is looked at, so no onset is given. A clear window, in which it stays under 1 just above the plasmon, is looked for only where the plasmon lies under 5 eV.", "At 633 nm, by axis, ε is −41 + 14i along a, −18 + 25i along b and −21 + 25i along c. Depending on the polarisation, it reflects 91% along a, 72% along b and 75% along c, a contrast of 19 points.", "Between 0.5 and 5 eV, a small sphere of it in water absorbs with its most prominent peak at 4.53 eV, where its cross-section for each volume is 296 μm² per μm³ and ε is −3.5 + 0.70i for the polarisation that absorbs most. The sphere's plasmon needs ε₁ near −3.5 and a small ε₂.", "From 4.89 eV to 5.32 eV, ε₁ is negative for one polarisation and positive for another. But to count as hyperbolic it has to be larger in size than ε₂ in both, and no such range is 0.05 eV wide. Within that stretch it comes nearest at 4.96 eV, where ε is 0.83 + 2.3i along a, −4.8 + 4.2i along b and −4.6 + 4.1i along c.", "The remaining notes are on the crystal's structure and ground state.", "The crystal's relaxation began in space group P2/m with 6 atoms in the primitive cell, and ended within 0.03 Å of the higher symmetry of space group Pmmm."]}, "run_times": {"this_property": ["r²SCAN+rVV10 single point with independent-particle optics (6 atoms, 360 k-points, 180-point k-mesh for the optics, 94 bands, k·p interpolation between the k-points): 2.3 min on 4 vCPUs (AMD EPYC)."]}}